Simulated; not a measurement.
{"formula": "C8H30N4O24Sc2", "space_group": "P-1", "property": "electric field gradients and quadrupole couplings", "method": {"name": "r²SCAN+rVV10", "program": "dft", "known_error": "In our tests on 74 crystals, 83 quadrupole couplings of various elements lay typically 10% from the measured ones, and within 25% four times in five, though small ones can be far off."}, "notes": ["The gradients are for atoms at rest. Vzz is the tensor's principal value of largest size. A coupling is the size of eQVzz/h, for the isotope's tabulated quadrupole moment Q (Stone, IAEA, INDC(NDS)-0833, 2021). A site's number counts its element's sites in the structure's order.", "Our tests had no ²H, and no ¹⁴N in a molecule. Where water or a CH₃, NH₃ or NH₄ group turns, a measured coupling is an average, and can be far smaller.", "The remaining notes are on the crystal's structure and ground state.", "In a crystal of molecules, the gap in r²SCAN+rVV10 was typically 35 to 45% narrower than by G₀W₀ in our tests."], "caution": "Some of these results are doubtful; see the notes after them.", "structure": {"cell": {"a": 7.513, "b": 9.183, "c": 9.665, "alpha": 85.24, "beta": 83.2, "gamma": 69.34}, "sites": [["N", "2i", 0.0321, 0.2437, 0.1277], ["N", "2i", 0.2708, 0.1453, 0.7972], ["H", "2i", 0.0111, 0.6178, 0.1794], ["H", "2i", 0.0993, 0.8565, 0.4059], ["H", "2i", 0.0806, 0.5239, 0.5993], ["H", "2i", 0.1294, 0.7888, 0.5824], ["H", "2i", 0.1826, 0.5979, 0.2663], ["H", "2i", 0.1796, 0.9601, 0.0817], ["H", "2i", 0.2326, 0.3545, 0.3797], ["H", "2i", 0.2634, 0.2596, 0.5465], ["H", "2i", 0.3183, 0.509, 0.6177], ["H", "2i", 0.3697, 0.9139, 0.4648], ["H", "2i", 0.3932, 0.8913, 0.1147], ["H", "2i", 0.3807, 0.3784, 0.8761], ["H", "2i", 0.4122, 0.869, 0.8259], ["H", "2i", 0.4399, 0.7348, 0.7223], ["H", "2i", 0.455, 0.7534, 0.3527], ["Sc", "2i", 0.3039, 0.6524, 0.9945], ["C", "2i", 0.1941, 0.7712, 0.4745], ["C", "2i", 0.222, 0.504, 0.5431], ["C", "2i", 0.2967, 0.3484, 0.4768], ["C", "2i", 0.3863, 0.791, 0.4563], ["O", "2i", 0.0012, 0.8434, 0.9552], ["O", "2i", 0.0893, 0.6192, 0.8662], ["O", "2i", 0.1517, 0.5834, 0.1732], ["O", "2i", 0.1679, 0.1016, 0.7335], ["O", "2i", 0.1679, 0.1968, 0.1967], ["O", "2i", 0.2109, 0.6208, 0.4334], ["O", "2i", 0.2304, 0.2883, 0.8172], ["O", "2i", 0.2838, 0.8624, 0.0984], ["O", "2i", 0.4038, 0.765, 0.8205], ["O", "2i", 0.4212, 0.0488, 0.8427], ["O", "2i", 0.4495, 0.4381, 0.91], ["O", "2i", 0.5014, 0.6966, 0.5603]], "relaxed_in": "r²SCAN+rVV10", "starting_structure": "a measured one from the Crystallography Open Database"}, "values": {"sites": {"N1": {"Vzz_1e21_V_per_m2": 0.56, "asymmetry": 0.23, "isotope": "14N", "quadrupole_coupling_size_MHz": 0.278, "highest_NQR_line_MHz": 0.224}, "N2": {"Vzz_1e21_V_per_m2": 0.57, "asymmetry": 0.27, "isotope": "14N", "quadrupole_coupling_size_MHz": 0.282, "highest_NQR_line_MHz": 0.23}, "H1": {"Vzz_1e21_V_per_m2": 3.22, "asymmetry": 0.14, "isotope": "2H", "quadrupole_coupling_size_MHz": 0.223, "highest_NQR_line_MHz": 0.175}, "H2": {"Vzz_1e21_V_per_m2": 2.65, "asymmetry": 0.07, "isotope": "2H", "quadrupole_coupling_size_MHz": 0.183, "highest_NQR_line_MHz": 0.141}, "H3": {"Vzz_1e21_V_per_m2": 2.67, "asymmetry": 0.08, "isotope": "2H", "quadrupole_coupling_size_MHz": 0.184, "highest_NQR_line_MHz": 0.142}, "H4": {"Vzz_1e21_V_per_m2": 2.65, "asymmetry": 0.08, "isotope": "2H", "quadrupole_coupling_size_MHz": 0.183, "highest_NQR_line_MHz": 0.141}, "H5": {"Vzz_1e21_V_per_m2": 3.18, "asymmetry": 0.11, "isotope": "2H", "quadrupole_coupling_size_MHz": 0.22, "highest_NQR_line_MHz": 0.171}, "H6": {"Vzz_1e21_V_per_m2": 3.59, "asymmetry": 0.13, "isotope": "2H", "quadrupole_coupling_size_MHz": 0.248, "highest_NQR_line_MHz": 0.194}, "H7": {"Vzz_1e21_V_per_m2": 2.59, "asymmetry": 0.09, "isotope": "2H", "quadrupole_coupling_size_MHz": 0.179, "highest_NQR_line_MHz": 0.138}, "H8": {"Vzz_1e21_V_per_m2": 2.65, "asymmetry": 0.09, "isotope": "2H", "quadrupole_coupling_size_MHz": 0.183, "highest_NQR_line_MHz": 0.141}, "H9": {"Vzz_1e21_V_per_m2": 2.62, "asymmetry": 0.08, "isotope": "2H", "quadrupole_coupling_size_MHz": 0.181, "highest_NQR_line_MHz": 0.139}, "H10": {"Vzz_1e21_V_per_m2": 2.61, "asymmetry": 0.08, "isotope": "2H", "quadrupole_coupling_size_MHz": 0.18, "highest_NQR_line_MHz": 0.139}, "H11": {"Vzz_1e21_V_per_m2": 3.38, "asymmetry": 0.14, "isotope": "2H", "quadrupole_coupling_size_MHz": 0.233, "highest_NQR_line_MHz": 0.183}, "H12": {"Vzz_1e21_V_per_m2": 3.79, "asymmetry": 0.04, "isotope": "2H", "quadrupole_coupling_size_MHz": 0.262, "highest_NQR_line_MHz": 0.199}, "H13": {"Vzz_1e21_V_per_m2": 3.17, "asymmetry": 0.14, "isotope": "2H", "quadrupole_coupling_size_MHz": 0.219, "highest_NQR_line_MHz": 0.172}, "H14": {"Vzz_1e21_V_per_m2": 2.97, "asymmetry": 0.12, "isotope": "2H", "quadrupole_coupling_size_MHz": 0.206, "highest_NQR_line_MHz": 0.16}, "H15": {"Vzz_1e21_V_per_m2": 2.64, "asymmetry": 0.08, "isotope": "2H", "quadrupole_coupling_size_MHz": 0.182, "highest_NQR_line_MHz": 0.14}, "Sc": {"Vzz_1e21_V_per_m2": 0.62, "asymmetry": 0.79, "Vzz_axis": "at 55° to its shortest bond (to O)", "isotope": "45Sc", "quadrupole_coupling_size_MHz": 3.31, "highest_NQR_line_MHz": 0.663}, "C1": {"Vzz_1e21_V_per_m2": 4.13, "asymmetry": 0.24}, "C2": {"Vzz_1e21_V_per_m2": 4.28, "asymmetry": 0.12}, "C3": {"Vzz_1e21_V_per_m2": 4.34, "asymmetry": 0.23}, "C4": {"Vzz_1e21_V_per_m2": 4.16, "asymmetry": 0.09}, "O1": {"Vzz_1e21_V_per_m2": 21.6, "asymmetry": 0.46, "isotope": "17O", "quadrupole_coupling_size_MHz": 13.4, "highest_NQR_line_MHz": 3.86}, "O2": {"Vzz_1e21_V_per_m2": 21.4, "asymmetry": 0.62, "isotope": "17O", "quadrupole_coupling_size_MHz": 13.2, "highest_NQR_line_MHz": 3.73}, "O3": {"Vzz_1e21_V_per_m2": -12.7, "asymmetry": 0.73, "isotope": "17O", "quadrupole_coupling_size_MHz": 7.87, "highest_NQR_line_MHz": 2.18}, "O4": {"Vzz_1e21_V_per_m2": -21.4, "asymmetry": 0.92, "isotope": "17O", "quadrupole_coupling_size_MHz": 13.2, "highest_NQR_line_MHz": 3.55}, "O5": {"Vzz_1e21_V_per_m2": -21.1, "asymmetry": 0.84, "isotope": "17O", "quadrupole_coupling_size_MHz": 13.1, "highest_NQR_line_MHz": 3.55}, "O6": {"Vzz_1e21_V_per_m2": -19.2, "asymmetry": 0.86, "isotope": "17O", "quadrupole_coupling_size_MHz": 11.9, "highest_NQR_line_MHz": 3.22}, "O7": {"Vzz_1e21_V_per_m2": 21.8, "asymmetry": 0.68, "isotope": "17O", "quadrupole_coupling_size_MHz": 13.5, "highest_NQR_line_MHz": 3.77}, "O8": {"Vzz_1e21_V_per_m2": -13.6, "asymmetry": 0.73, "isotope": "17O", "quadrupole_coupling_size_MHz": 8.45, "highest_NQR_line_MHz": 2.34}, "O9": {"Vzz_1e21_V_per_m2": -12.7, "asymmetry": 0.69, "isotope": "17O", "quadrupole_coupling_size_MHz": 7.89, "highest_NQR_line_MHz": 2.2}, "O10": {"Vzz_1e21_V_per_m2": 21.7, "asymmetry": 0.63, "isotope": "17O", "quadrupole_coupling_size_MHz": 13.4, "highest_NQR_line_MHz": 3.77}, "O11": {"Vzz_1e21_V_per_m2": 10.1, "asymmetry": 0.12, "isotope": "17O", "quadrupole_coupling_size_MHz": 6.24, "highest_NQR_line_MHz": 1.87}, "O12": {"Vzz_1e21_V_per_m2": -18.7, "asymmetry": 0.88, "isotope": "17O", "quadrupole_coupling_size_MHz": 11.6, "highest_NQR_line_MHz": 3.13}}}, "ground_state": {"method": "r²SCAN+rVV10", "program": "dft", "energy_above_hull_meV_per_atom": 382, "magnetic_order": "none"}, "notes_on_the_results": {"notes": ["Where the asymmetry is near 1, Vzz's sign and axis say little."]}, "run_times": {"this_property": ["r²SCAN+rVV10 single point with electric field gradients (68 atoms, 72 k-points): 22 s on 16 vCPUs (AMD EPYC)."]}}